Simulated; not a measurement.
{"formula": "NaAg2AlF6", "space_group": "R-3", "property": "electric field gradients and quadrupole couplings", "method": {"name": "r²SCAN", "program": "dft", "known_error": "In our tests on 74 crystals, 83 quadrupole couplings of various elements lay typically 10% from the measured ones, and within 25% four times in five, though small ones can be far off."}, "notes": ["The gradients are for atoms at rest. Vzz is the tensor's principal value of largest size. A coupling is the size of eQVzz/h, for the isotope's tabulated quadrupole moment Q (Stone, IAEA, INDC(NDS)-0833, 2021).", "The remaining notes are on the crystal's structure and ground state.", "r²SCAN puts Cu's and Ag's filled d levels too high, so such a compound's gap is typically 1 to 2 eV too narrow, and can close."], "structure": {"cell": {"a": 5.623, "c": 13.551}, "sites": [["Na", "3a", 0, 0, 0], ["Ag", "6c", 0, 0, 0.2513], ["Al", "3b", 0, 0, 0.5], ["F", "18f", 0.0412, 0.4456, 0.2434]], "relaxed_in": "r²SCAN", "starting_structure": "a calculated one, made by putting other elements into a structure from the Materials Project or the Crystallography Open Database and relaxing it with the learned potential PET-OMat"}, "values": {"sites": {"Na": {"Vzz_1e21_V_per_m2": 0.3, "asymmetry": 0.0, "isotope": "23Na", "quadrupole_coupling_size_MHz": 0.746, "highest_NQR_line_MHz": 0.373}, "Ag": {"Vzz_1e21_V_per_m2": 4.61, "asymmetry": 0.0}, "Al": {"Vzz_1e21_V_per_m2": 0.063, "asymmetry": 0.0, "Vzz_axis": "along c", "isotope": "27Al", "quadrupole_coupling_size_MHz": 0.222, "highest_NQR_line_MHz": 0.067}, "F": {"Vzz_1e21_V_per_m2": 4.91, "asymmetry": 0.31}}}, "ground_state": {"method": "r²SCAN", "program": "dft", "energy_above_hull_meV_per_atom": 0, "magnetic_order": "none"}, "notes_on_the_results": {"notes": ["By Löwdin's projections, Al's p orbital along the axis of Vzz holds 0.39 electrons, and the two across it 0.39 each on average. These counts move charge from anions to cations, so they compare only between sites with like neighbours, and to about 0.03 electron. In our tests an imbalance of under 0.2 electron followed the gradient poorly."]}, "run_times": {"this_property": ["r²SCAN single point with electric field gradients (10 atoms, 7×7×7 k-mesh): 11 s on 4 vCPUs (Intel Xeon).", "r²SCAN single point (10 atoms, 7×7×7 k-mesh): 15 s on 4 vCPUs (Intel Xeon).", "Together these used 1.7 vCPU-minutes."]}}